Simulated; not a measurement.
{"formula": "YAgUS4", "space_group": "Imma", "property": "band gap", "method": {"name": "HSE06, without phonons or spin–orbit coupling", "program": "dft", "known_error": "We have no test on such magnets, and in our tests on four magnetic dioxides of actinides HSE06 missed the measured gap by 0.3 eV on average."}, "notes": ["HSE06 with spin–orbit coupling isn't set up here for magnets.", "Spin–orbit coupling, which is left out, splits a partly filled f shell, and may change this gap markedly.", "The remaining notes are on the crystal's structure and ground state.", "A partly filled 5f shell has several states in r²SCAN, and a calculation can end in one that is up to 0.1 eV per atom above the lowest, with another gap and another ranking of the magnetic orders.", "The ground state's moments on uranium are the spins alone, without the orbital moments that spin–orbit coupling brings. The real moments on uranium, and their order, may be quite different, or they may vanish.", "r²SCAN puts the filled 5f levels of uranium too high and the empty ones too low, which can close a gap, and then makes its magnetic order unreliable.", "r²SCAN+rVV10 can give a metal moments that are too large, or that the real one lacks, and can choose the wrong order."], "caution": "Some of these results are doubtful; see the notes after them.", "structure": {"cell": {"a": 7.819, "b": 8.082, "c": 11.168}, "sites": [["Ag", "4e", 0, 0.25, 0.6326], ["Y", "4c", 0.25, 0.25, 0.25], ["U", "4a", 0, 0, 0], ["S", "8h", 0, 0.0153, 0.2408], ["S", "8i", 0.2332, 0.25, 0.0054]], "relaxed_in": "r²SCAN+rVV10", "starting_structure": "a calculated one from the Alexandria database"}, "values": {"band_gap_eV": 1.84, "gap_type": "direct", "valence_top_at": "Γ", "conduction_bottom_at": "Γ", "least_direct_gap_eV": 1.84, "band_gap_with_spin_orbit_eV": null}, "ground_state": {"method": "r²SCAN+rVV10", "program": "dft", "energy_above_hull_meV_per_atom": 37, "band_gap_eV": 0.0, "band_gap_with_spin_orbit_eV": 0.0, "magnetic_order": "ferromagnetic", "kind_of_order_is_decided_in_this_method": false}, "notes_on_the_results": {"notes": ["Both edges belong to the majority spin.", "HSE06's state is the lower of two that were found with the d or f orbitals filled differently, by 6 meV per atom.", "The structure was relaxed as a metal's, since r²SCAN+rVV10 leaves it no gap.", "The remaining notes are on the crystal's structure and ground state.", "The magnetic order is undecided, since the lowest states are too close to rank with confidence.", "The ground state's bands, in r²SCAN+rVV10, touch or overlap only slightly, and that functional can close a real gap."]}, "run_times": {"this_property": ["HSE06 single point with band energies (14 atoms, 48 k-points, bands at 3 k-points, spin-polarised): 7.0 min on 16 vCPUs (Intel Xeon).", "HSE06 single point with band energies (14 atoms, 48 k-points, bands at 3 k-points, spin-polarised): 6.2 min on 32 vCPUs (Intel Xeon).", "PBEsol+U single point, 3 runs (14 atoms, 2×2×2 k-mesh, spin-polarised): 15 to 67 s each on 4 vCPUs (Intel Xeon), summing to 2.1 min.", "PBEsol+U search for the lowest filling of the orbitals (14 atoms, 2×2×2 k-mesh, spin-polarised, light settings): 5.1 min on 4 vCPUs (Intel Xeon).", "Together these used 5.7 vCPU-hours."]}}